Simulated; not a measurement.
{"series": "Rh(111) | 7 atomic planes of Ta-terminated rock-salt TaN(111) | another conductor", "what_changes": "that conductor, and with it the match of the lattices", "about": "These values are gathered from the members' own records, and the series may have further members that aren't given here. A pair of members is compared in the methods that have both. The methods disagree on it if two put it in opposite orders, each by more than any stated margin, and it's otherwise too close to tell if one is within that margin. Signs are counted likewise. A percentage is null where the mean size is within the margin. Agreement between methods doesn't show that they're right.", "quantities": [{"quantity": "the specific resistance at 300 K, in fΩ m²", "methods_and_checks": ["Landauer transmission at zero bias between perfect leads, by plane-wave DFT, with every method on one structure. The value is 1/G − (1/G₁ + 1/G₂)/2, where G₁ and G₂ are the ballistic conductances of the two leads alone. This method missed its lab check. On sharp joins of 27 pairs of elemental metals, the main method differed from the resistances measured in cold, mostly sputtered multilayers by a factor of 1.8 on average, with 16 too high, and several off by over threefold. A magnet counted by a quarter of the sum of its two spins' resistances. Without the 4 pairs that mix most in those samples the mean factor was 1.6. Where two pairs' measurements differ by over 75%, it ordered them rightly 83% of the time. Through a layer of h-BN it was many orders of magnitude under the one measurement, whose transferred sheet may not have been in clean contact. We found no usable measurement for a conducting liner, a residue or a compound's join."], "members": [{"member": "Cu(111)", "note": "12:9:13 cells of Rh:TaN:Cu, with their closest rows of metal atoms 30° and 14° apart and strains of up to 1.2%. The TaN is partly rebuilt, with its atoms 0.2 Å from its crystal's sites on average, and up to 1.6 Å. These values are for the TaN's ideal Ta face. The lowest form that we found with N moved out from beneath such a face (3 N at the upper face, where each plane has 9 sites) is 0.41 J/m² lower in r²SCAN (10% of that interface's work). Its resistance in fΩ m² is 2.55 in r²SCAN, 2.36 in PBEsol and 2.67 in LAK. Some atoms of a conductor's face have also moved by over 1 Å in it.", "r²SCAN": 2.49, "PBEsol": 2.34, "LAK": 2.55}, {"member": "Rh(111)", "note": "4:3:4 cells of Rh:TaN:Rh, with their closest rows of metal atoms 30° apart and strains of up to 0.1%. These values are for the TaN's ideal Ta face. The lowest form that we found with N moved out from beneath such a face (1 N at the upper face, where each plane has 3 sites) is 0.56 J/m² higher in r²SCAN (9% of that interface's work). So small a repeat can't show whether a smaller share would gain.", "r²SCAN": 1.26, "PBEsol": 1.17, "LAK": 1.32}], "agreement": {"margin": 0.02, "all methods": {"on_each_member's_sign": {"agree": 2, "disagree": 0}, "on_each_pair's_order": {"agree": 1, "disagree": 0}}, "PBEsol against r²SCAN": {"on_each_member's_sign": {"agree": 2, "disagree": 0}, "on_each_pair's_order": {"agree": 1, "disagree": 0}, "mean_difference": -0.12, "mean_absolute_difference_as_percent_of_the_mean_size": 6.4, "mean_absolute_difference_in_changes_between_members_as_percent_of_their_mean_size": 4.9}, "LAK against r²SCAN": {"on_each_member's_sign": {"agree": 2, "disagree": 0}, "on_each_pair's_order": {"agree": 1, "disagree": 0}, "mean_difference": 0.06, "mean_absolute_difference_as_percent_of_the_mean_size": 3.2, "mean_absolute_difference_in_changes_between_members_as_percent_of_their_mean_size": 0.0}}}, {"quantity": "the work of adhesion (the least, where several interfaces were parted), in J/m²", "methods_and_checks": ["Plane-wave DFT, at 0 K, with the other methods as single points. Works of adhesion missed our lab check, on 12 similar pairs, nearly all with Cu. Clean cells at 0 K differed from the measurements, most of which were made hot, by 99% of their size on average (10 too high)."], "members": [{"member": "Cu(111)", "note": "12:9:13 cells of Rh:TaN:Cu, with their closest rows of metal atoms 30° and 14° apart and strains of up to 1.2%. The TaN is partly rebuilt, with its atoms 0.2 Å from its crystal's sites on average, and up to 1.6 Å. These values are for the TaN's ideal Ta face. The lowest form that we found with N moved out from beneath such a face (3 N at the upper face, where each plane has 9 sites) is 0.41 J/m² lower in r²SCAN (10% of that interface's work). Parting that form where it has such N takes 2.42 J/m² in r²SCAN, counted to bare TaN that keeps the moved N, and not to the ideal bare face, which mostly lies higher. Some atoms of a conductor's face have also moved by over 1 Å in it.", "r²SCAN": 4.01, "PBEsol": 4.31, "RPBE": 3.28}, {"member": "Rh(111)", "note": "4:3:4 cells of Rh:TaN:Rh, with their closest rows of metal atoms 30° apart and strains of up to 0.1%. These values are for the TaN's ideal Ta face. The lowest form that we found with N moved out from beneath such a face (1 N at the upper face, where each plane has 3 sites) is 0.56 J/m² higher in r²SCAN (9% of that interface's work). So small a repeat can't show whether a smaller share would gain.", "r²SCAN": 5.95, "PBEsol": 6.15, "RPBE": 5.12}], "agreement": {"margin": 0.05, "all methods": {"on_each_member's_sign": {"agree": 2, "disagree": 0}, "on_each_pair's_order": {"agree": 1, "disagree": 0}}, "PBEsol against r²SCAN": {"on_each_member's_sign": {"agree": 2, "disagree": 0}, "on_each_pair's_order": {"agree": 1, "disagree": 0}, "mean_difference": 0.25, "mean_absolute_difference_as_percent_of_the_mean_size": 5.0, "mean_absolute_difference_in_changes_between_members_as_percent_of_their_mean_size": 5.2}, "RPBE against r²SCAN": {"on_each_member's_sign": {"agree": 2, "disagree": 0}, "on_each_pair's_order": {"agree": 1, "disagree": 0}, "mean_difference": -0.78, "mean_absolute_difference_as_percent_of_the_mean_size": 15.7, "mean_absolute_difference_in_changes_between_members_as_percent_of_their_mean_size": 5.2}}}]}